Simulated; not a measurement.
{"formula": "Y2PdCuAl4", "space_group": "Amm2", "property": "surface energy and work function", "of": {"face": "(1 0 2)", "terminations": ["Y, with Al at 0.65 Å and CuAl at 0.92 Å beneath it as cut", "Y, with Al at 0.61 Å and PdAl at 0.93 Å beneath it as cut"]}, "method": {"name": "r²SCAN on a slab", "program": "dft", "known_error": "In our r²SCAN tests, work functions were 0.2 eV too low on average and up to 0.7 (37 faces of 16 crystals), and five elements' mean surface energies within 21% of measurement; compounds' are untested."}, "notes": ["The surface stress is rough: in our test on one face of a metal, it went from 0.8 to 1.9 N/m with the mesh and the thickness.", "The cut breaks 22.1 Y–Al (3.05 to 3.21 Å), 8.3 Al–Al (3.05 to 3.11 Å), 5.5 Y–Cu (3.09 Å), 5.5 Y–Pd (3.09 Å), 2.8 Cu–Al (2.52 Å), 2.8 Pd–Al (2.56 Å) and 2.8 Y–Y (3.70 Å) bonds per nm², for the two new faces together.", "The slab's two sides differ, so its energy and stress are their means, and any pair of numbers is in the order of the terminations.", "The slab is bare and stoichiometric. A learned potential (PET-OMat) chose its cut and starting positions, from which r²SCAN relaxed it, with its middle held. A reconstruction may have been missed, and no other thickness was tried."], "values": {"mean_surface_energy_J_per_m2": 1.46, "work_function_eV": [3.5, 3.55], "mean_tensile_surface_stress_averaged_over_directions_N_per_m": 2.1, "outer_atoms_move_out_from_slab_middle_A": [{"Y": -0.03}, {"Y": -0.03}]}, "structure": {"cell": {"a": 6.823, "b": 4.244, "c": 10.228}, "sites": [["Y", "2a", 0, 0, 0], ["Y", "2b", 0.5, 0, 0.14], ["Pd", "2a", 0, 0, 0.2807], ["Cu", "2b", 0.5, 0, 0.8591], ["Al", "4c", 0.1991, 0, 0.7155], ["Al", "4c", 0.3065, 0, 0.4258]], "relaxed_in": "r²SCAN", "starting_structure": "a calculated one from the Open Quantum Materials Database", "slab": {"atoms": 24, "thickness_A": 12.3, "surface_cell": {"a": 4.24, "b": 8.79, "gamma": 76.0}}}, "ground_state": {"method": "r²SCAN", "program": "dft", "energy_above_hull_meV_per_atom": 7, "magnetic_order": "none"}, "notes_on_the_results": {"notes": ["Another cut of this face gives 1.56 J/m², as the mean of its two sides."]}, "run_times": {"this_property": ["The learned potential PET-OMat, first guess at the structure, which DFT may not use (8 atoms): 9 s on 4 vCPUs (Intel Xeon).", "The learned potential PET-OMat, screening and relaxations of candidate slabs, 3 runs (at most 112 atoms): from 26 s (1 face) to 2.8 min (13 faces) on 16 vCPUs, summing to 4.0 min.", "r²SCAN relaxation in a fixed cell, 6 runs (cell with vacuum): from 18 s (16 atoms, 81 k-points, 5 steps) to 93 s (32 atoms, 36 k-points, 6 steps) on 16 vCPUs, summing to 5.3 min.", "r²SCAN single point, 12 runs: from 8 s (8 atoms, 1,352 k-points) to 1.8 min (48 atoms, 52 k-points, cell with vacuum) on 16 vCPUs, summing to 7.8 min.", "Together these used 4.6 vCPU-hours.", "These runs were for 6 cuts of its faces together."]}}